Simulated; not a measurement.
{"formula": "Cu2InBSe4", "space_group": "I-4", "property": "self-trapping of a carrier as a small polaron", "of": {"carrier": "hole"}, "method": {"name": "r²SCAN supercell at one k-point, searched from several distortions in PBEsol, with the carrier's self-interaction avoided by taking its energy from an orbital of the distorted, neutral cell and its forces from a run with a twentieth of it", "program": "VASP 6.6.1, with our DFT code for the permittivities", "known_error": "In 34 cases in oxides and halides, of which only three were free holes, it agreed with measurement on whether a carrier traps itself."}, "notes": ["A starting distortion around a single atom was calculated for Cu and Se, and for no other element.", "Only a few of the crystal's bonds and sites were distorted, so a trap elsewhere isn't ruled out.", "The remaining notes are on the crystal's structure and ground state.", "r²SCAN puts Cu's and Ag's filled d levels too high, so such a compound's gap is typically 0.6 to 1.1 eV too narrow, and can close."], "structure": {"cell": {"a": 5.515, "c": 10.827}, "sites": [["Cu", "2a", 0, 0, 0], ["Cu", "2c", 0, 0.5, 0.25], ["In", "2b", 0, 0, 0.5], ["B", "2d", 0, 0.5, 0.75], ["Se", "8g", 0.2059, 0.2615, 0.8579]], "relaxed_in": "r²SCAN", "starting_structure": "a calculated one from the Open Quantum Materials Database"}, "values": {"trapping_energy_eV": 0.0}, "ground_state": {"method": "r²SCAN", "program": "our DFT code", "energy_above_hull_meV_per_atom": 51, "magnetic_order": "none"}, "notes_on_the_results": {"notes": ["The supercell has 48 atoms, and its images lie 10.3 Å apart. In that cell, at one mean-value k-point, away from Γ, VASP relaxed six starting distortions with PBEsol, in which none bound the hole, and then the likeliest of them with r²SCAN. In r²SCAN, at that k-point, the undistorted cell's highest filled orbital is 63% on Cu and 35% on Se, counting only what lies within spheres about the atoms.", "No self-trapped hole was found. From the likeliest starting structure it spread too far to count as localised in both functionals, even when the forces that it exerts on the atoms were artificially increased. So the trapping energy is given as 0. A large polaron, wider than the cell, isn't ruled out."]}, "run_times": {"this_property": ["Our DFT code, r²SCAN single point (8 atoms, 4×4×4 k-mesh): 8 s on 4 vCPUs (AMD EPYC).", "Our DFT code, r²SCAN DFPT Γ-point phonons, permittivity and Born charges with their ground state (8 atoms, 128 k-points, 432-point k-mesh for the density and further k-points of its own for the field's response): 2.2 min on 16 vCPUs (AMD EPYC)."]}}